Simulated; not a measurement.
{"formula": "SrCa4Te5", "space_group": "I4/mmm", "property": "orbital make-up of the electronic states", "method": {"name": "r²SCAN+rVV10, with Löwdin's projections of the states", "program": "our DFT code", "known_error": "In our tests on 61 crystals, our DFT code and VASP agreed within 0.05 eV on a centre and 1 point on a share nine times in ten, but another choice of orbitals often changes a share by 10 to 60% of itself, and typically moves a centre by 0.1 eV, or by 0.3 for an early metal's d and 0.7 for a metal's p."}, "notes": ["Our DFT code projects the states on free atoms' orbitals, made orthogonal by Löwdin's method, and our own script averages over energy, so counts and shares are approximate.", "A shell's centre is the mean energy of the middle 80% of its filled states, over all its element's atoms, and its marks are the means around their 10% and 90% points. Its count includes its share of the bonds, so a formally empty shell has one too.", "Energies are from the valence-band top, and states are counted down to −17 eV. A shell may have gaps between its marks, so its centre is a mean and needn't be a level. Weight in a distant band can pull a mark far out, and the centre too.", "The shares of the highest filled and the lowest empty state are means over any states that are degenerate with them. Those within 0.3 eV can differ, since a flatter band nearby can outweigh that state.", "The rest of the states lies in shells that aren't named, such as most elements' outer s, or in no orbital, as between the atoms. Most metals' empty p shells aren't projected on, so their neighbours' counts and shares take in part of that weight.", "The empty d shells of Sr and Ca are projected on for the shares, and not for the counts.", "The d shells of Sr and Ca are wide enough to take in part of the neighbours' states, so their weight in the filled states can be too high.", "These states are calculated without spin–orbit coupling, which would split Te 5p.", "The remaining notes are on the crystal's structure and ground state.", "The gap in r²SCAN+rVV10 is typically 20 to 30% too narrow, by our tests.", "With spin–orbit coupling a gap in r²SCAN+rVV10 is usually too narrow, so it needn't be nearer the real one than the gap without."], "values": {"filled_shells": {"Te 5s": {"electrons_per_atom": 1.8, "centre_eV": -10.01, "lower_mark_eV": -10.3, "upper_mark_eV": -9.9}, "Te 5p": {"electrons_per_atom": 5.4, "centre_eV": -1.58, "lower_mark_eV": -2.7, "upper_mark_eV": -0.8}}, "shares_within_0.3_eV_of_the_valence_band_top_percent": {"Te 5p": 93, "Ca 3d": 4, "Sr 4d": 1, "the rest": 1}, "shares_within_0.3_eV_of_the_conduction_band_bottom_percent": {"Ca 3d": 67, "Sr 4d": 24, "Te 5p": 2, "the rest": 7}, "shares_of_the_highest_filled_state_percent": {"Te 5p": 99, "the rest": 1}, "shares_of_the_lowest_empty_state_percent": {"Ca 3d": 64, "Sr 4d": 30, "the rest": 6}}, "structure": {"cell": {"a": 4.542, "c": 32.041}, "sites": [["Sr", "2a", 0, 0, 0], ["Ca", "4e", 0, 0, 0.2011], ["Ca", "4e", 0, 0, 0.3987], ["Te", "2b", 0, 0, 0.5], ["Te", "4e", 0, 0, 0.1026], ["Te", "4e", 0, 0, 0.2997]], "relaxed_in": "r²SCAN+rVV10", "starting_structure": "a calculated one from the Alexandria database"}, "ground_state": {"method": "r²SCAN+rVV10", "program": "our DFT code", "energy_above_hull_meV_per_atom": 11, "magnetic_order": "none"}, "run_times": {"this_property": ["Our DFT code, r²SCAN+rVV10 single point with density of states, 2 runs (10 atoms, 6×6×6 k-mesh, 13×13×13 k-mesh for the density of states): 31 to 32 s each on 16 vCPUs (AMD EPYC).", "Of these, the runs added for the analysis of the shells (methods run: r²SCAN+rVV10) used 8.3 vCPU-minutes.", "Of these, the runs added for the analysis of the band edges (methods run: r²SCAN+rVV10) used 8.5 vCPU-minutes.", "A calculation may also rest on runs that weren't added for it."]}}